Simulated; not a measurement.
{"formula": "C8H16Cl2CuHg2N8", "space_group": "P-1", "property": "refractive index and optical absorption", "method": {"name": "r²SCAN+rVV10 by independent particles, moved to HSE06's gap, without excitons, local fields, phonons or spin–orbit coupling", "program": "dft", "known_error": "We have no test on magnets, and in our tests on 54 other crystals with direct gaps over 1.2 eV, it missed the refractive index measured below the gap by 3% on average."}, "notes": ["In a magnet one shift for all transitions is crude, and those within an ion's own shell, which colour many such crystals, are missing. Local fields would lower the index and the absorption most for light polarised perpendicular to its chains. If p, d or f levels of Hg form a band edge, spin–orbit coupling mixes them, which can brighten a weak or forbidden transition, though not one that parity forbids, and can shrink the spread between polarisations.", "The onsets share the error of HSE06's gap. In our tests on 44 magnetic insulators of 3d metals, HSE06 missed the measured gap, mostly an edge of absorption, by 0.7 eV on average, and was usually too wide.", "Coordinates of k are in the reciprocal axes of the conventional cell.", "The remaining notes are on the crystal's structure and ground state.", "Without a U, the gap in r²SCAN+rVV10 of a compound with moments on an open d shell can be several times too narrow.", "r²SCAN+rVV10 can choose the wrong magnetic order, or give one to a crystal that really has none."], "caution": "The crystal's structure or ground state is in some doubt; see the notes after the results.", "structure": {"cell": {"a": 6.135, "b": 7.853, "c": 9.955, "alpha": 71.36, "beta": 86.17, "gamma": 71.36}, "sites": [["Cu", "1a", 0, 0, 0], ["Hg", "2i", 0.3252, 0.2868, 0.5362], ["C", "2i", 0.0828, 0.8414, 0.7781], ["C", "2i", 0.1764, 0.6754, 0.9097], ["C", "2i", 0.3136, 0.2213, 0.7519], ["C", "2i", 0.3451, 0.2918, 0.3294], ["N", "2i", 0.1067, 0.0192, 0.1773], ["N", "2i", 0.2445, 0.749, 0.0142], ["N", "2i", 0.2963, 0.1852, 0.8737], ["N", "2i", 0.3505, 0.3023, 0.2105], ["H", "2i", 0.0274, 0.7977, 0.6963], ["H", "2i", 0.0394, 0.6166, 0.9549], ["H", "2i", 0.1578, 0.8945, 0.2589], ["H", "2i", 0.2144, 0.9077, 0.7343], ["H", "2i", 0.2439, 0.0687, 0.153], ["H", "2i", 0.2645, 0.6523, 0.1128], ["H", "2i", 0.3188, 0.5645, 0.8869], ["H", "2i", 0.3995, 0.7712, -0.0101], ["Cl", "2i", 0.191, 0.6756, 0.4713]], "relaxed_in": "r²SCAN+rVV10", "starting_structure": "a measured one from the Crystallography Open Database"}, "values": {"refractive_index_at_long_wavelengths": 1.68, "electronic_permittivity": 2.83, "refractive_index_at_589_nm": 1.7, "refractive_index_at_589_nm_by_polarisation": {"at 46° from a": 1.66, "at 28° from b": 1.66, "at 11° from c": 1.79}, "birefringence_at_long_wavelengths": 0.135, "birefringence_at_589_nm": 0.138, "abbe_number": 41, "onset_of_direct_absorption_at_1_per_μm_eV": 4.8, "onset_above_band_gap_eV": 0.9, "onset_of_direct_absorption_at_10_per_μm_eV": 5.89, "direct_absorption_at_589_nm_per_μm": 0, "efficiency_of_an_ideal_solar_cell_0.5_μm_thick_by_direct_absorption_percent": 0.0}, "ground_state": {"method": "r²SCAN+rVV10", "program": "dft", "energy_above_hull_meV_per_atom": 236, "magnetic_order": "ferromagnetic", "kind_of_order_is_decided_in_this_method": false}, "notes_on_the_results": {"notes": ["Every transition is moved up by 1.61 eV, which makes the least direct gap 4.41 eV, as in HSE06. The band gap in HSE06 is 3.90 eV, and without a phonon or the flip of a spin nothing is absorbed between the two.", "The transition across r²SCAN+rVV10's least direct gap, at the zone-boundary point k = (0, 0.5, 0), is forbidden or nearly so: its Kane energy 2|p|²/m is under 0.01 eV. The first transition at that point whose mean Kane energy is 1 eV or more lies 1.83 eV higher.", "Direct absorption that is under 1 per μm, but can still matter in a thick piece, begins at the least direct gap of 4.41 eV.", "Some polarisation reaches 1 per μm at 4.72 eV, and at 5.89 eV all of them do, a spread of 1.17 eV. The first polarisation lies at 53° from b and the last at 34° from b, 74° apart. In between, the strongest absorption falls back to 0.56 per μm, at 5.10 eV.", "Up to 11 eV, the mean ε₂, smoothed by 0.1 eV, has peaks of 0.27 at 5.3 eV, 2.3 at 6.4 eV, 3.0 at 9.1 eV and 3.3 at 10.3 eV.", "The remaining notes are on the crystal's structure and ground state.", "Its volume ends 6% smaller than in the measured structure from which it began. The calculation leaves out thermal and zero-point expansion.", "The magnetic order is undecided, since the lowest states are too close to rank with confidence.", "The gap depends on the order: in r²SCAN+rVV10 and on the same k-points, another state, with opposed spins and no net moment, has a gap that is 0.06 eV wider."]}, "run_times": {"this_property": ["HSE06 single point with band energies (37 atoms, 24 k-points, bands at 5 k-points, spin-polarised): 72 s on 32 vCPUs (Intel Xeon).", "r²SCAN+rVV10 single point with independent-particle optics (37 atoms, 120 k-points, 180 bands, k·p interpolation between the k-points, spin-polarised): 3.0 min on 16 vCPUs (Intel Xeon).", "r²SCAN+rVV10 single point with independent-particle optics (37 atoms, 120 k-points, 1 k-point for the optics, 55 empty bands, spin-polarised): 2.2 min on 16 vCPUs (Intel Xeon).", "Together these used 2.1 vCPU-hours."]}}